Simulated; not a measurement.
{"formula": "LiLa2TcO6", "space_group": "P2_1/c", "property": "effective masses", "method": {"name": "r²SCAN without spin–orbit coupling or phonons, as the bare bands' conductivity masses, averaged over each edge's carriers at 300 K", "program": "The DFT code and BoltzTraP2 26.3.1"}, "notes": ["A carrier's mass is the harmonic mean over directions.", "The distance to the next band is the least at one k-point, among the states within 0.1 eV of the edge.", "A density-of-states mass is that of one band with both spins which would hold as many carriers.", "The moments are held in their order, which a real crystal may have lost at 300 K. Another order, even of nearly the same energy, can halve or double a heavy mass.", "Coordinates of k are in the reciprocal axes of the conventional cell.", "The remaining notes are on the crystal's structure and ground state.", "r²SCAN can choose the wrong magnetic order, or give one to a crystal that really has none."], "caution": "Some of these results are doubtful; see the notes after them.", "structure": {"cell": {"a": 5.582, "b": 5.697, "c": 9.522, "beta": 125.11}, "sites": [["Li", "2a", 0, 0, 0], ["La", "4e", 0.2347, 0.0492, 0.7469], ["Tc", "2d", 0.5, 0, 0.5], ["O", "4e", 0.1668, 0.1992, 0.4541], ["O", "4e", 0.2648, 0.7217, 0.4566], ["O", "4e", 0.3406, 0.0201, 0.2586]], "relaxed_in": "r²SCAN", "starting_structure": "a calculated one from the Alexandria database"}, "values": {"electron_mass_mₑ": 3.5, "electron_masses_by_direction_mₑ": {"along c": 1.9, "normal to the bc plane": 5.2, "along b": 8.0}, "electron_density_of_states_mass_mₑ": 2.6, "effective_density_of_conduction_states_at_300_K_per_cm3": 1e+20, "conduction_bottom_at": "zone-boundary point k = (0.5, 0, 0)", "distance_to_the_next_conduction_band_of_its_spin_eV": 0.0, "distance_to_the_conduction_bottom_of_the_other_spin_eV": 0.78, "hole_mass_mₑ": 5.7, "hole_masses_by_direction_mₑ": {"along b": 3.9, "at 8° from a": 4.3, "at 8° from the normal to the ab plane": 25}, "hole_density_of_states_mass_mₑ": 6.3, "effective_density_of_valence_states_at_300_K_per_cm3": 4e+20, "valence_top_at": "near k = (0.47, 0.42, −0.86)", "distance_to_the_next_valence_band_of_its_spin_eV": 0.0, "distance_to_the_valence_top_of_the_other_spin_eV": 1.74}, "ground_state": {"method": "r²SCAN", "program": "dft", "energy_above_hull_meV_per_atom": 0, "magnetic_order": "ferromagnetic"}, "notes_on_the_results": {"notes": ["The gap of these bands, 0.17 eV, is well under HSE06's, 1.46, but HSE06 can overstate the gaps of such compounds, so either may be the nearer.", "The real crystal may be a metal, without these band edges.", "The remaining notes are on the crystal's structure and ground state.", "Without a U, the gap in r²SCAN of a compound with moments on an open d shell can be several times too narrow."], "on_the_method": {"known_error": "We have no test on magnets or on bands as narrow as its electrons' and holes', whose masses depend strongly on the functional, and whose real carriers often hop as small polarons."}}, "run_times": {"this_property": ["r²SCAN single point with band energies, 6 runs (20 atoms, 192 k-points, spin-polarised): from 30 s (bands at 279 k-points) to 1.8 min (bands at 258 k-points) on 16 vCPUs, summing to 5.4 min.", "BoltzTraP2, band interpolation and Boltzmann transport (20 atoms, 6 bands, 564 irreducible k-points): 6 s on 4 vCPUs (AMD EPYC).", "Together these used 87 vCPU-minutes."]}}